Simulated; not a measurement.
{"formula": "Sr2MnSi2O7", "space_group": "P-42_1m", "property": "electric field gradients and quadrupole couplings", "method": {"name": "r²SCAN+U (U = 1.7 eV on Mn)", "program": "dft", "known_error": "In our tests on 74 crystals, none a known magnet or with a U, 83 quadrupole couplings lay typically 10% from the measured ones, but small ones can be far off, and in four salts with nearly degenerate d orbitals Fe's Mössbauer splittings were mostly 1.6 to 3 times too large."}, "notes": ["The gradients are for atoms at rest. Vzz is the tensor's principal value of largest size. A coupling is the size of eQVzz/h, for the isotope's tabulated quadrupole moment Q (Stone, IAEA, INDC(NDS)-0833, 2021). A site's number counts its element's sites in the structure's order.", "The gradients are those of the magnetic state, whose order, uneven filling of the orbitals or slight distortion can give a site a gradient or an asymmetry that the structure's symmetry forbids. Where it makes a site's atoms differ, the largest is given. An NQR line leaves out the hyperfine field of that order, which would split it.", "The remaining notes are on the crystal's structure and ground state.", "In our tests on oxides of divalent Mn or Ni, the gap in r²SCAN with a U was mostly too narrow, by up to 1.8 eV.", "r²SCAN+U can choose the wrong magnetic order, or give one to a crystal that really has none."], "caution": "Some of these results are doubtful; see the notes after them.", "structure": {"cell": {"a": 8.143, "c": 5.157}, "sites": [["Sr", "4e", 0.1665, 0.6665, 0.4939], ["Mn", "2a", 0, 0, 0], ["Si", "4e", 0.3632, 0.8632, 0.0616], ["O", "2c", 0, 0.5, 0.8335], ["O", "4e", 0.3601, 0.8601, 0.7511], ["O", "8f", 0.0784, 0.196, 0.7914]], "relaxed_in": "r²SCAN+U (U = 1.7 eV on Mn)", "starting_structure": "a measured one from the Crystallography Open Database"}, "values": {"sites": {"Sr": {"Vzz_1e21_V_per_m2": -6.04, "asymmetry": 0.3, "isotope": "87Sr", "quadrupole_coupling_size_MHz": 44.6, "highest_NQR_line_MHz": 7.37}, "Mn": {"Vzz_1e21_V_per_m2": 3.49, "asymmetry": 0.0, "Vzz_axis": "along c", "isotope": "55Mn", "quadrupole_coupling_size_MHz": 27.9, "highest_NQR_line_MHz": 8.37}, "Si": {"Vzz_1e21_V_per_m2": 3.61, "asymmetry": 0.85}, "O1": {"Vzz_1e21_V_per_m2": 6.67, "asymmetry": 0.28, "isotope": "17O", "quadrupole_coupling_size_MHz": 4.13, "highest_NQR_line_MHz": 1.22}, "O2": {"Vzz_1e21_V_per_m2": 3.61, "asymmetry": 0.05, "isotope": "17O", "quadrupole_coupling_size_MHz": 2.23, "highest_NQR_line_MHz": 0.67}, "O3": {"Vzz_1e21_V_per_m2": 4.06, "asymmetry": 0.29, "isotope": "17O", "quadrupole_coupling_size_MHz": 2.51, "highest_NQR_line_MHz": 0.742}}}, "ground_state": {"method": "r²SCAN+U", "program": "dft", "energy_above_hull_meV_per_atom": 0, "magnetic_order": "antiferromagnetic"}, "notes_on_the_results": {"notes": ["By Löwdin's projections, Mn's d orbitals hold 5.24 electrons, and dxy + dx²−y² − (dxz + dyz)/2 − dz² is +0.03, with z along the axis of Vzz. These counts move charge from anions to cations, so they compare only between sites with like neighbours, and to about 0.03 electron. A positive imbalance makes Vzz more positive, but uneven p orbitals, which aren't counted, often outweigh it.", "Where the asymmetry is near 1, Vzz's sign and axis say little."]}, "run_times": {"this_property": ["r²SCAN+U single point with electric field gradients (24 atoms, 175 k-points, spin-polarised): 76 s on 16 vCPUs (Intel Xeon).", "r²SCAN+U single point (24 atoms, 175 k-points, spin-polarised): 40 s on 16 vCPUs (AMD EPYC).", "Together these used 31 vCPU-minutes."]}}